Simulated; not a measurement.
{"formula": "TaRuAs", "space_group": "F-43m", "property": "second-order optical susceptibility", "method": {"name": "r²SCAN perturbation theory to third order, for the electrons at low frequency with the ions held", "program": "The DFT code, with our own scripts for the figures over directions", "known_error": "In our tests on CdTe, ZnGeP₂, GaAs and ZnO, whose gaps in r²SCAN are under 1.5 eV, the largest entries were 1.2, 1.2, 1.35 and 3.2 times those measured with infrared light (ZnO's by Zu et al., arXiv:2304.14532), and a smaller entry was far rougher."}, "notes": ["The response has local fields but no excitons, and keeps r²SCAN's own gap, which is about 0.9 eV on its k-mesh, though a mesh can miss the band edges.", "d is half of χ⁽²⁾, in Voigt's notation with x, y and z along a, b and c. Symmetry, and Kleinman's at low frequency, gives the entries that aren't listed, and all change sign in the inverted crystal.", "A powder's d is Kurtz and Perry's root mean square over orientations, which ignores phase matching. The largest d is a size, without its sign.", "A direction in square brackets is a lattice vector's.", "The values leave out spin–orbit coupling."], "values": {"powder_d_pm_per_V": 28.1, "largest_d_with_pump_and_harmonic_polarised_alike_pm_per_V": 38.4, "light_polarised_for_that_d": "along [111]", "d_pm_per_V": {"d14": -33.2}, "refractive_index": 4.239, "miller_ratio_pm_per_V": 0.006}, "structure": {"cell": {"a": 5.934}, "sites": [["Ta", "4a", 0, 0, 0], ["Ru", "4c", 0.25, 0.25, 0.25], ["As", "4b", 0.5, 0.5, 0.5]], "relaxed_in": "r²SCAN", "starting_structure": "a calculated one from the Alexandria database"}, "ground_state": {"method": "r²SCAN", "program": "dft", "energy_above_hull_meV_per_atom": 0, "magnetic_order": "none"}, "notes_on_the_results": {"notes": ["Miller's ratio is the powder's d over the cube of the mean linear susceptibility. The run bounds its own numerical error at 0.28 pm/V in an entry of d.", "The remaining notes are on the crystal's structure and ground state.", "At its size, the gap in r²SCAN is typically 20 to 40% too narrow, by our tests, and can be under half the real one."]}, "run_times": {"this_property": ["r²SCAN DFPT Raman tensors and χ⁽²⁾ with their ground state (3 atoms, 6×6×6 k-mesh, 9×9×9 k-mesh for the density and further k-points of its own for the field's response): 33 s on 16 vCPUs (AMD EPYC)."]}}